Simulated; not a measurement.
{"formula": "Sr2VMoO6", "space_group": "Pmmm", "property": "altermagnetism and spin splitting", "method": {"name": "r²SCAN+U (U = 1 eV on V and 2.7 eV on Mo)", "program": "our DFT code", "known_error": "Its classing of a given order agreed with a second analysis for all 137 antiferromagnets in our tests, so it is as sure as the calculated order and structure."}, "notes": ["The remaining notes are on the crystal's structure and ground state.", "In r²SCAN+U, our DFT code puts Mo₂O₃, of which our lists have no measured sample, 0.2 eV per Mo below a mixture of Mo and MoO₂, with the metal at its fitted energy. VASP, whose U acts on other orbitals, puts it 0.1 eV above. So the energy of a reaction in which trivalent Mo changes its valence is unsure by a few tenths of an eV per Mo, which can bear on the energy above the hull.", "The gap in r²SCAN+U may be too narrow, but a U on Mo or W can also open a gap in a crystal that is really a metal.", "r²SCAN+U can choose the wrong magnetic order, or give one to a crystal that really has none."], "caution": "The crystal's structure or ground state is in some doubt; see the notes after the results.", "structure": {"cell": {"a": 3.966, "b": 7.803, "c": 7.911}, "sites": [["Sr", "4u", 0, 0.2441, 0.2472], ["V", "1b", 0.5, 0, 0], ["V", "1h", 0.5, 0.5, 0.5], ["Mo", "1d", 0.5, 0, 0.5], ["Mo", "1f", 0.5, 0.5, 0], ["O", "1a", 0, 0, 0], ["O", "1c", 0, 0, 0.5], ["O", "1e", 0, 0.5, 0], ["O", "1g", 0, 0.5, 0.5], ["O", "2o", 0.5, 0.2376, 0], ["O", "2p", 0.5, 0.2423, 0.5], ["O", "2s", 0.5, 0, 0.2485], ["O", "2t", 0.5, 0.5, 0.2495]], "relaxed_in": "r²SCAN+U (U = 1 eV on V and 2.7 eV on Mo)", "starting_structure": "a calculated one from the Materials Project"}, "values": {"is_altermagnet": false, "largest_spin_moment_within_a_sphere_μB": 1.33}, "ground_state": {"method": "r²SCAN+U", "program": "our DFT code", "energy_above_hull_meV_per_atom": 25, "magnetic_order": "antiferromagnetic"}, "notes_on_the_results": {"notes": ["In the calculated order, spins are parallel out to 3.90 Å, and opposed in all of the Mo1–V1 pairs at 3.96 Å and in all of the Mo2–V2 pairs at 3.96 Å. An element's sites are numbered as they come in the structure. The real crystal's pattern can be another.", "It isn't an altermagnet, since a translation takes one spin's atoms to the other's, which makes the two spins' bands the same at every k-point. None of the orders that were searched is one.", "The remaining notes are on the crystal's structure and ground state.", "Another structure of this formula, one built by analogy with a form of Sr₂MnMoO₆, in space group I4/m, lies 17 meV per atom below the crystal.", "The lowest calculated mixture of competing phases rests on the fitted energy of Mo, with which that metal's compounds are usually off by 0.1 eV for each of its atoms, and seldom by over 0.3. Alloys and other metal-rich compounds of Mo are left out in r²SCAN+U, and one of them might lower the mixture."]}}